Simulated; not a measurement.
{"formula": "KZnP", "space_group": "P6_3/mmc", "property": "orbital make-up of the electronic states", "method": {"name": "r²SCAN, with Löwdin's projections of the states", "program": "our DFT code", "known_error": "In our tests on 61 crystals, our DFT code and VASP agreed within 0.05 eV on a centre and 1 point on a share nine times in ten, but another choice of orbitals often changes a share by 10 to 60% of itself, and typically moves a centre by 0.1 eV, or by 0.3 for an early metal's d and 0.7 for a metal's p."}, "notes": ["Our DFT code projects the states on free atoms' orbitals, made orthogonal by Löwdin's method, and our own script averages over energy, so counts and shares are approximate.", "A shell's centre is the mean energy of the middle 80% of its filled states, over all its element's atoms, and its marks are the means around their 10% and 90% points. Its count includes its share of the bonds, so a formally empty shell has one too.", "In our tests against measurement (in arXiv:1505.05245 and arXiv:2007.11150), r²SCAN put the d states of Zn and Cd 1.6 to 3.2 eV too high.", "Energies are from the valence-band top, and states are counted down to −17 eV. A shell may have gaps between its marks, so its centre is a mean and needn't be a level. Weight in a distant band can pull a mark far out, and the centre too.", "The shares of the highest filled and the lowest empty state are means over any states that are degenerate with them. Those within 0.3 eV can differ, since a flatter band nearby can outweigh that state.", "The remaining notes are on the crystal's structure and ground state.", "The gap in r²SCAN is typically 20 to 30% too narrow, by our tests."], "caution": "Some of these results are doubtful; see the notes after them.", "values": {"filled_shells": {"K 3p": {"electrons_per_atom": 6.0, "centre_eV": -14.55, "lower_mark_eV": -14.7, "upper_mark_eV": -14.5}, "Zn 3d": {"electrons_per_atom": 10.0, "centre_eV": -7.1, "lower_mark_eV": -7.3, "upper_mark_eV": -6.7}, "P 3p": {"electrons_per_atom": 4.8, "centre_eV": -2.14, "lower_mark_eV": -5.2, "upper_mark_eV": -0.9}}, "shares_within_0.3_eV_of_the_valence_band_top_percent": {"P 3p": 86, "Zn 3d": 6, "the rest": 8}, "shares_within_0.3_eV_of_the_conduction_band_bottom_percent": {"P 3p": 2, "the rest": 98}, "shares_of_the_highest_filled_state_percent": {"P 3p": 87, "Zn 3d": 6, "the rest": 7}, "shares_of_the_lowest_empty_state_percent": {"Zn 3d": 1, "the rest": 99}}, "structure": {"cell": {"a": 4.061, "c": 10.148}, "sites": [["K", "2a", 0, 0, 0], ["Zn", "2c", "1/3", "2/3", 0.25], ["P", "2d", "1/3", "2/3", 0.75]], "relaxed_in": "r²SCAN", "starting_structure": "a measured one from the Crystallography Open Database"}, "ground_state": {"method": "r²SCAN", "program": "our DFT code", "energy_above_hull_meV_per_atom": 0, "magnetic_order": "none"}, "notes_on_the_results": {"notes": ["The highest energy at which K 3p holds most of the states is −14.45 eV, and the next band begins 3.30 eV above that.", "The rest of the states lies in shells that aren't named, such as most elements' outer s, or in no orbital, as between the atoms. At the conduction-band bottom it is so large that the named shells are a poor description. Most metals' empty p shells aren't projected on, so their neighbours' counts and shares take in part of that weight."]}, "run_times": {"this_property": ["Our DFT code, r²SCAN single point with density of states (6 atoms, 147 k-points, 1,536-point k-mesh for the density of states): 16 s on 4 vCPUs (AMD EPYC)."]}}